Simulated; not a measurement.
{"formula": "PaMoO5", "space_group": "C2/c", "property": "relaxed structure and formation energy", "method": {"name": "r²SCAN", "program": "dft", "known_error": "On compounds of Pa to Cm in our tests, with or without rVV10, it missed over 50 measured formation enthalpies by 0.07 to 0.08 eV per atom and 147 volumes by 2.2% on average. Its competing phases and elements may have used any of our builds. Put on one zero, their energies agreed within 0.13 meV per atom in nine of ten, but about one magnetic run in fifty ended in another state."}, "notes": ["The values with spin–orbit coupling rest on a further run, with no atom moved and the spins started along c. All the others leave it out. With Pa to Cm we haven't tested the coupling's effect on the formation energy against measurement, and it can differ much between functionals and between programs.", "The hull is built from a list of measured and predicted phases of these elements, in the same method. Most of those were relaxed by a learned potential and then loosely by DFT, which in a few left the potential's cell as it was.", "In our tests the cohesive energies of 22 transition metals missed by 0.4 eV per atom on average, and a compound carries its elements' errors in proportion.", "In our tests the cohesive energies of Th to Cm missed by up to 1 eV per atom.", "A label such as O1 counts that element's sites, in the structure's order.", "The formation energy is relative to tetragonal Pa, bcc Mo and O₂ molecules.", "Few compounds of Pa have been made, so a missing competing phase is likelier than usual.", "Protactinium has no stable isotope, so this crystal is radioactive.", "Its gap is called direct or indirect in the zone of the magnetic cell, which is twice as large as the crystal's primitive cell and folds its bands.", "r²SCAN can choose the wrong magnetic order, or give one to a crystal that really has none."], "caution": "Some of these results are doubtful; see the notes after them.", "structure": {"cell": {"a": 8.813, "b": 6.427, "c": 7.574, "beta": 115.43}, "sites": [["Pa", "4e", 0, 0.4536, 0.25], ["Mo", "4a", 0, 0, 0], ["O", "4e", 0, 0.0676, 0.25], ["O", "8f", 0.0122, 0.2977, 0.9687], ["O", "8f", 0.2453, 0.025, 0.626]], "relaxed_in": "r²SCAN", "before_relaxation": {"source": "a calculated one from the Alexandria database", "space_group": "C2/c", "cell": {"a": 8.92, "b": 6.573, "c": 7.602, "beta": 115.15}, "sites": [["Pa", "4e", 0, 0.4603, 0.25], ["Mo", "4a", 0, 0, 0], ["O", "4e", 0, 0.1036, 0.25], ["O", "8f", 0.0103, 0.3073, 0.9637], ["O", "8f", 0.2364, 0.0194, 0.6223]]}}, "values": {"formation_energy_eV_per_atom": -2.927, "energy_above_hull_meV_per_atom": 57, "cohesive_energy_eV_per_atom": 6.67, "band_gap_eV": 0.27, "gap_is_direct": true, "least_direct_gap_eV": 0.27, "density_g_per_cm3": 6.98, "volume_Å3_per_atom": 13.84, "magnetic_order": "antiferromagnetic", "kind_of_order_is_decided_in_this_method": true, "net_moment_μB_per_formula_unit": 0.0, "formation_energy_with_spin_orbit_eV_per_atom": -2.94, "band_gap_with_spin_orbit_eV": 0.25, "dimensions_of_bonding": 3, "is_polar": false, "nearest_neighbours_Å": {"Mo–O": 1.94, "Pa–O": 2.03}, "neighbours": {"Pa": "7 O at 2.03 to 2.48 Å [distorted PaO₇ pentagonal bipyramid]", "Mo": "6 O (4 at 1.94 and 2 at 1.96 Å) [MoO₆ octahedron, angles 85 to 95°]", "O1": "2 Mo at 1.94 Å (154° apart) and 1 Pa at 2.48 Å", "O2": "1 Mo at 1.94 Å and 2 Pa at 2.27 and 2.40 Å", "O3": "1 Mo at 1.96 Å and 1 Pa at 2.03 Å"}, "shortest_distances_of_other_pairs_Å": {"Pa–Mo": 3.48, "Mo–Mo": 3.79, "Pa–Pa": 3.83}, "lowest_mixture_of_other_formulas": [{"formula": "PaMo5O16", "space_group": "P2", "share_of_atoms": 0.449, "formation_energy_eV_per_atom": -2.392, "structure_is_by_analogy": true}, {"formula": "Pa2O5", "space_group": "R-3m", "share_of_atoms": 0.429, "formation_energy_eV_per_atom": -3.848, "structure_is_from": "our own calculations"}, {"formula": "MoO2", "space_group": "P2_1/c", "share_of_atoms": 0.122, "formation_energy_eV_per_atom": -2.11, "structure_is_from": "the Materials Project"}], "energy_above_that_mixture_meV_per_atom": 55}, "notes_on_the_results": {"notes": ["DFT reaches this structure both by itself and after a learned potential has taken the relaxation's first steps. No distortion of lower symmetry was looked for, except any that an order of spins or orbitals brings, so the crystal may be unstable against one.", "Through its 7 O, Pa shares edges with 2 Pa and 2 Mo, and corners with 4 Mo. Through its 6 O, Mo shares edges with 2 Pa, and corners with 4 Pa and 2 Mo (Mo–O–Mo 154°).", "The crystal lies 57 meV per atom above another structure of this formula, one built by analogy with a form of UNbO₅, in space group Pcca. That structure has a formation energy of −2.984 eV per atom and 14.2 Å³ per atom, and is listed with 28 atoms in its primitive cell. On its own mesh of k-points, that structure's gap is 0.8 eV in r²SCAN (a full calculation may find another magnetic order, and a gap that differs by about 1 eV).", "The relaxed crystal is itself among the listed phases, one from Alexandria.", "In its magnetic order, a distortion shifts atoms by up to 0.05 Å, which is averaged out in the structure that is given. Before that averaging, Mo has 6 O at 1.92 to 1.98 Å.", "Spin–orbit coupling changes the gap by at most a third, and on average narrows the direct gaps by under a third of the least one, so the bands are taken not to be inverted by it.", "Without a U, the gap in r²SCAN of a compound with moments on an open d shell can be several times too narrow."]}, "run_times": {"relaxation_and_ground_state": ["The learned potential PET-MAD, first guess at the structure, which DFT may not use (14 atoms): 10 s on 4 vCPUs (AMD EPYC).", "r²SCAN single point, 27 runs: from 7 s (14 atoms, 75 k-points, spin-polarised, light settings) to 4.8 min (28 atoms, 64 k-points, spin-polarised, light settings) on 4 vCPUs, summing to 26 min.", "r²SCAN single point, 14 runs: from 10 s (14 atoms, 128 k-points, spin-polarised, light settings) to 3.2 min (28 atoms, 288 k-points, spin-polarised) on 16 vCPUs, summing to 11 min.", "r²SCAN single point (28 atoms, 64 k-points, spin-polarised, light settings): 3 s on one H100 GPU.", "r²SCAN relaxation, 6 runs (14 atoms): from 21 s (48 k-points, spin-polarised, 6 steps) to 1.8 min (245 k-points, spin-polarised, 8 steps) on 4 vCPUs (Intel Xeon), summing to 6.9 min.", "r²SCAN relaxation, 8 runs (spin-polarised): from 22 s (14 atoms, 128 k-points, 7 steps) to 3.7 min (28 atoms, 64 k-points, 10 steps) on 16 vCPUs, summing to 14 min.", "r²SCAN relaxation (28 atoms, 120 k-points, spin-polarised, 9 steps): 11 s on one H100 GPU.", "r²SCAN single point (14 atoms, 128 k-points, spin-polarised, light settings): 5.0 min on 4 vCPUs (Intel Xeon Platinum 8259CL).", "r²SCAN single point (28 atoms, 64 k-points, spin-polarised, light settings): 2.1 min on 16 vCPUs (AMD EPYC).", "r²SCAN single point with band energies (28 atoms, 288 k-points, bands at 106 k-points, spin-polarised): 8 s on one H100 GPU.", "r²SCAN single point with band energies, 2 runs (28 atoms, 288 k-points, spin-polarised): 85 s (bands at 15 k-points) and 1.8 min (bands at 54 k-points) on 16 vCPUs (AMD EPYC).", "r²SCAN single point with band energies (28 atoms, 30 k-points, bands at 12 k-points, spin-polarised): 2.0 min on 4 vCPUs (Intel Xeon Platinum 8488C).", "r²SCAN+SOC single point with band energies (28 atoms, 30 k-points, bands at 12 k-points): 89 s on 4 vCPUs (Intel Xeon 6975P-C).", "r²SCAN+SOC single point with band energies (28 atoms, 30 k-points, with a search for the band edges over many further k-points): 28 s on 16 vCPUs (AMD EPYC).", "Together these used 11 vCPU-hours and 22 s of an H100."]}}